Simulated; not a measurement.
{"formula": "LiNbO3", "space_group": "R3c", "property": "relaxed structure and ground state", "method": {"name": "revPBE", "program": "dft", "in_general": "The crystal is relaxed with density functional theory in a plane-wave PAW code, using revPBE, a GGA functional, with spin. DFT starts from a learned potential's guess (PET-MAD or PET-OMat) where that lies near the starting structure, and from the starting structure too where the guess goes far. A few collinear magnetic orders are tried wherever a moment survives, and the relaxation keeps the starting symmetry unless such an order lowers it. All this is at 0 K, for perfectly ordered crystals, without zero-point energy, spin–orbit coupling, a Hubbard U or long-range dispersion forces."}, "structure": {"cell": {"a": 5.241, "c": 14.139}, "sites": [["Li", "6a", 0, 0, 0], ["Nb", "6a", 0, 0, 0.2195], ["O", "18b", 0.0503, 0.3405, 0.2812]], "relaxed_in": "revPBE", "starting_structure": "a measured one from the Crystallography Open Database", "before_relaxation": {"space_group": "R3c", "cell": {"a": 5.151, "c": 13.865}, "sites": [["Li", "6a", 0, 0, 0], ["Nb", "6a", 0, 0, 0.2171], ["O", "18b", 0.0478, 0.3428, 0.2812]]}}, "values": {"volume_Å3_per_atom": 11.21, "density_g_per_cm3": 4.38, "formation_energy_eV_per_atom": -2.431, "band_gap_eV": 3.57, "least_direct_gap_eV": 3.62, "magnetic_order": "none"}, "measured": ["Measured at 300 K: a = 5.151 Å and c = 13.865 Å (Boysen and Altorfer, Acta Crystallographica B, 1994; COD 2101175). The relaxed volume is 5.6% larger. In the measured cell, the relaxed fractional coordinates put every atom within 0.03 Å of its measured place."], "notes_on_the_results": {"notes": ["Relaxed LiNbO₃: space group R3c, 10 atoms in the primitive cell, 11.21 Å³ per atom, 4.38 g/cm³", "Neighbours: Li has 6 O (3 at 2.12 and 3 at 2.28 Å) [LiO₆ octahedron, angles 75 to 109°]. Nb has 6 O (3 at 1.88 and 3 at 2.19 Å) [NbO₆ octahedron, uneven bonds, angles 79 to 100°]. O has 2 Nb at 1.88 and 2.19 Å and 2 Li at 2.12 and 2.28 Å. The shortest Li–Nb distance is 3.10 Å, Li–Li 3.84 Å and Nb–Nb 3.84 Å.", "Formation energy: −2.431 eV per atom, from bcc Li (space group Im-3m), bcc Nb (space group Im-3m) and O₂ molecules.", "Magnetism: no moments survive from a start with parallel spins.", "Band gap (revPBE): 3.57 eV, indirect, from Γ to a point near k = (0.25, 0.37, 1). The least direct gap is 3.62 eV, at a point near k = (0, 0.08, 0.24). Here k is in the reciprocal axes of the conventional cell."]}, "run_times": {"this_calculation": ["revPBE single point, 2 runs (10 atoms): 7 s (7×7×7 k-mesh) and 10 s (108 k-points, spin-polarised) on 4 vCPUs (Intel Xeon).", "revPBE relaxation (10 atoms, 108 k-points, 8 steps): 14 s on 4 vCPUs (AMD EPYC).", "revPBE single point with band energies, 2 runs (10 atoms, 108 k-points): 2 s (bands at 22 k-points) and 4 s (bands at 66 k-points) on 4 vCPUs (AMD EPYC).", "Together these used 2.5 vCPU-minutes."]}}